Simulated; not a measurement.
{"property": "hyperfine couplings of a paramagnetic defect, as ESR and ENDOR would see them", "host": "monoclinic HfO₂", "formula": "HfO2", "defect": "Al on a site of Hf next to Ti on a site of Hf", "symbol": "Al_Hf–Ti_Hf", "charge": 0, "spin_S": "1/2", "method": "Every coupling is calculated by DFT, and not measured, in the plane-wave PAW program VASP 6.6.1 (a patched build), with the tensors as in Szász, Hornos, Marsman and Gali (Phys. Rev. B 88, 075202). Each is under its method's name: the screened hybrid HSE06; DD-PBE0, an unscreened hybrid with a share of 1/ε∞ = 0.22 of exact exchange (with ε∞ from r²SCAN in our DFT code); the meta-GGA r²SCAN; or the GGA PBEsol. With less exact exchange a trapped carrier tends to spread further. The cell has 144 sites, on r²SCAN's lattice from our DFT code, with the Γ point alone, a cutoff of 400 eV and the PAW files Al_GW, Hf_sv, O and Ti_sv. The starting structure and the spin came from an earlier search over sites, shapes and spins, in r²SCAN and HSE06 in our DFT code. HSE06 relaxed it at that spin, aiming at forces under 0.05 eV/Å. Each method was then made self-consistent at that one structure and spin, from HSE06's orbitals. The contact term includes VASP's perturbative term for the core's polarisation at O and Ti, which VASP finds with a GGA's potential in every method. It leaves out the frozen core's polarisation at Al and Hf. No quadrupole coupling is given for Hf, as the field gradient there depends too much on the PAW file or on spin–orbit coupling. The calculation is scalar-relativistic, with no spin–orbit coupling, and so has no g shift and no orbital term. It has no vibrations either. Nuclear spins, moments and abundances are from EasySpin's table, after Stone (IAEA INDC(NDS)-0658 and 0650).", "lab_check": "For nuclei other than transition-metal guests' own, the method passed its check against 73 measured couplings of 45 centres: HSE06's median error in a coupling's size was 7%, with 65 within 30%. DD-PBE0's was 7%, r²SCAN's 10% and PBEsol's 19%. HSE06's median error in 16 measured quadrupole couplings' sizes was 8%, and 58 of 71 centres had the point group of their source's model. Signs weren't checked, and many of the measured values were read from abstracts or from others' tables. Another 8 measured centres have no finished calculation.", "known_error": "In tests in HSE06 on a few centres, the largest coupling of the atom with the most spin changed by up to 7% in a cell twice as large (5 centres, in SiC, AlN, Si₃N₄ and HfO₂), by up to 3% with a higher cutoff and finer grids (9 centres), and by under 1% when relaxed further (10). In the first two of those tests, weaker couplings changed by up to 11% and 6%. All of those were at the Γ point. For five more centres in smaller cells of InGaZnO₄, In₂O₃ and ZnO, three of them at a mean-value point, the higher cutoff and finer grids changed none by over 4%. In narrower gaps the spin reaches further, and the errors are larger: for Se⁺ in Si, in PBEsol, 512 sites on a mesh changed the nearest Si's coupling by about 20%, and a weaker one by over a factor of two. Each PAW file was tested on a few small radicals or free ions, against all-electron X2C in PySCF in the same functional, with the coupling's operator by our own code. Each isotope below has VASP's error in a for the worst test with s-like spin, and for the worst with pure p or d spin, whose a comes from polarisation alone, where there was such a test. Those errors are percentages of the all-electron HSE06 value, and a positive one lies on the side away from zero. With p or d spin, much of r²SCAN's and PBEsol's difference from HSE06 in a is this error in the core's treatment, so b and the atoms' spins compare the functionals more fairly. The field gradients weren't tested in that way. Quadrupole couplings of B, Zn, Ga, Ge and In may be somewhat off. Searching 61 defects again, with three times the random moves, found a lower state at 7 of their 183 stable charges (4%).", "definitions": "Couplings are for H = S·A·I, with the state's whole spin S, and include the sign of the isotope's magnetic moment. The isotropic part a is the contact term. The axial part b is half of the dipolar principal value of largest size, so an axial tensor has a + 2b along its axis and a − b across it. At g = 2, 28.0 MHz splits a line by 1 mT. Vzz is the electric field gradient's principal value of largest size, and η is |Vxx − Vyy|/|Vzz|. In the methods other than HSE06, b and Vzz are from the principal values whose axes lie nearest to HSE06's. An atom's spin is the net spin, in electrons, of all the space that is nearer to it than to any other atom, so a vacancy's is shared among its neighbours. The parts by angular momentum are those within its PAW sphere, which misses much of a diffuse orbital and can take in some of a neighbour's. Places are in Å from the defect's middle. They and the axes are in the Cartesian frame of the primitive cell below. A small v is a vacancy.", "notes": ["The search met a lower state, at this charge or another, in which the host had rearranged further or another defect had formed. That state wasn't taken as a start.", "The quadrupole coupling of Al may be somewhat too small, through its PAW file."], "structure_in_HSE06": {"in_words": "One Al lies 0.36 Å from a 7-fold site of Hf, with 6 O at 1.85 to 2.10 Å. One Ti lies on a 7-fold site of Hf, with 7 O at 1.89 to 2.31 Å. Those two atoms are 3.82 Å apart.", "atoms_as_element_x_y_z_spin": ["Al -0.18 -1.18 1.49 -0.01", "Ti 0.18 1.18 -1.49 -0.02", "O 1.46 -2.04 1.52 0.03", "O 1.34 -0.20 -2.06 0.04", "O -1.36 0.37 -0.70 0.01", "O 0.54 -0.32 3.06 0.01", "O -1.24 -2.49 2.44 0.00", "O -0.88 -2.20 -0.08 0.00", "O 1.82 2.25 -1.06 0.00", "O -0.42 2.60 -2.76 0.00", "O -1.66 0.06 2.04 0.01", "O 0.86 0.35 0.48 0.89", "O -0.89 0.15 -3.12 0.00", "O -0.84 2.80 -0.19 0.01"]}, "spin_on_all_atoms_by_element": {"HSE06": {"Al": -0.01, "Hf": -0.01, "O": 1.04, "Ti": -0.02}, "DD-PBE0": {"Al": -0.01, "Hf": -0.01, "O": 1.04, "Ti": -0.02}, "r²SCAN": {"Al": -0.01, "Hf": -0.02, "O": 1.05, "Ti": -0.02}, "PBEsol": {"Al": -0.01, "Hf": -0.02, "O": 1.05, "Ti": -0.02}}, "isotopes": {"²⁷Al": {"I": "5/2", "γ/2π_MHz/T": 11.103, "Q_barn": 0.1466, "natural_abundance_percent": 100.0, "tests_on_radicals": {"with s-like spin": {"all_electron_a_in_HSE06_MHz": 640, "VASP's_error_percent": {"HSE06": -1, "r²SCAN": -5, "PBEsol": 0}}, "with pure p spin": {"all_electron_a_in_HSE06_MHz": -118, "VASP's_error_percent": {"HSE06": 4, "r²SCAN": 11, "PBEsol": -4}}, "VASP's_error_in_b_in_HSE06_percent": 0}}, "⁴⁷Ti": {"I": "5/2", "γ/2π_MHz/T": -2.404, "Q_barn": 0.302, "natural_abundance_percent": 7.44, "tests_on_radicals": {"with pure d spin": {"all_electron_a_in_HSE06_MHz": 54.8, "VASP's_error_percent": {"HSE06": 21, "r²SCAN": -7}}, "with s-like spin": {"all_electron_a_in_HSE06_MHz": -40.1, "VASP's_error_percent": {"HSE06": -18, "r²SCAN": 28, "PBEsol": -20}}, "VASP's_error_in_b_in_HSE06_percent": 6}}, "¹⁷O": {"I": "5/2", "γ/2π_MHz/T": -5.774, "Q_barn": -0.0256, "natural_abundance_percent": 0.038, "tests_on_radicals": {"with s-like spin": {"all_electron_a_in_HSE06_MHz": -275, "VASP's_error_percent": {"HSE06": 3, "r²SCAN": 15, "PBEsol": 6}}, "with pure p spin": {"all_electron_a_in_HSE06_MHz": -58.8, "VASP's_error_percent": {"HSE06": 5, "r²SCAN": 69, "PBEsol": 19}}, "VASP's_error_in_b_in_HSE06_percent": 2}}, "¹⁷⁷Hf": {"I": "7/2", "γ/2π_MHz/T": 1.728, "Q_barn": 3.37, "natural_abundance_percent": 18.6, "tests_on_radicals": {"with pure d spin": "none", "with s-like spin": {"all_electron_a_in_HSE06_MHz": 511, "VASP's_error_percent": {"HSE06": 10, "r²SCAN": 10, "PBEsol": 12}}, "VASP's_error_in_b_in_HSE06_percent": -7}}}, "about_the_shells": "No symmetry was imposed on the runs. The approximate point group has those of the crystal's operations that keep the nearby atoms within 0.07 Å (0.2 Å in a flexible network, if its bonds match), and the main spins and their couplings within 15%, in HSE06 or on a mesh if one was run. Spins and tensors are averaged over it, since the supercell and its k-point often have less symmetry than the defect. Where they split like nuclei by more than that, the group found is too low. A shell is the nuclei of one element that lie about as far from the defect's middle and whose principal values match within about 5% of the largest, by symmetry or by chance. Its values are their mean, and its place, neighbours and axis are those of one of them. Only the defect's own atoms, those with the most spin and the most strongly coupled are given, and none that lies nearly as close to the defect's image in the next cell. The values are for one frozen structure, whose spin can be gathered on fewer atoms than ESR finds. A real centre that hops or tunnels between like distortions shows their average, and one on another of the host's sites may differ.", "approximate_point_group": "C1", "shells": [{"nucleus": "²⁷Al", "count": 1, "role": "the defect's own", "place_Å": "-0.18 -1.18 1.49", "from_the_nearest_atom_with_the_most_spin_Å": 2.1, "neighbours": "6 O at 1.85 to 2.10 Å", "spin_on_each_atom": {"HSE06": -0.007, "DD-PBE0": -0.007, "r²SCAN": -0.008, "PBEsol": -0.006}, "spin_in_its_sphere_in_HSE06": {"s": -0.002, "p": -0.003, "d": -0.001}, "isotropic_a_MHz": {"HSE06": -15.0, "DD-PBE0": -14.9, "r²SCAN": -15.4, "PBEsol": -15.3}, "axial_b_MHz": {"HSE06": 0.86, "DD-PBE0": 0.85, "r²SCAN": 0.69, "PBEsol": 0.51}, "principal_values_in_HSE06_MHz": [-15.8, -15.8, -13.3], "axis_of_b_in_HSE06": "0.59 0.72 -0.38", "quadrupole_coupling_eQVzz/h_MHz": {"HSE06": 6.7, "DD-PBE0": 6.64, "r²SCAN": 6.05, "PBEsol": 5.56}, "η_in_HSE06": 0.48}, {"nucleus": "⁴⁷Ti", "count": 1, "role": "the defect's own", "place_Å": "0.18 1.18 -1.49", "from_the_nearest_atom_with_the_most_spin_Å": 2.24, "neighbours": "7 O at 1.89 to 2.31 Å", "spin_on_each_atom": {"HSE06": -0.021, "DD-PBE0": -0.021, "r²SCAN": -0.023, "PBEsol": -0.022}, "spin_in_its_sphere_in_HSE06": {"s": -0.001, "p": -0.002, "d": -0.019}, "isotropic_a_MHz": {"HSE06": 2.3, "DD-PBE0": 2.24, "r²SCAN": 3.42, "PBEsol": 2.03}, "core's_part_of_a_in_HSE06_MHz": -1.06, "axial_b_MHz": {"HSE06": -0.11, "DD-PBE0": -0.11, "r²SCAN": -0.13, "PBEsol": -0.11}, "principal_values_in_HSE06_MHz": [2.47, 2.34, 2.08], "axis_of_b_in_HSE06": "0.95 0.31 -0.01", "quadrupole_coupling_eQVzz/h_MHz": {"HSE06": 42.3, "DD-PBE0": 42.3, "r²SCAN": 41.6, "PBEsol": 39.5}, "η_in_HSE06": 0.65}, {"nucleus": "¹⁷O", "count": 1, "role": "the one with the most spin in HSE06", "place_Å": "0.86 0.35 0.48", "neighbours": "1 Al at 2.10 Å, 1 Ti at 2.24 Å and 1 Hf at 2.26 Å", "spin_on_each_atom": {"HSE06": 0.892, "DD-PBE0": 0.879, "r²SCAN": 0.81, "PBEsol": 0.634}, "spin_in_its_sphere_in_HSE06": {"s": 0.013, "p": 0.705}, "isotropic_a_MHz": {"HSE06": -50.3, "DD-PBE0": -47.9, "r²SCAN": -97.2, "PBEsol": -24.7}, "core's_part_of_a_in_HSE06_MHz": 112, "axial_b_MHz": {"HSE06": -129, "DD-PBE0": -128, "r²SCAN": -119, "PBEsol": -90.9}, "principal_values_in_HSE06_MHz": [-309, 80.2, 77.9], "axis_of_b_in_HSE06": "-0.57 0.67 0.47", "quadrupole_coupling_eQVzz/h_MHz": {"HSE06": -14.4, "DD-PBE0": -14.2, "r²SCAN": -12.8, "PBEsol": -8.85}, "η_in_HSE06": 0.21}, {"nucleus": "¹⁷O", "count": 1, "place_Å": "1.34 -0.20 -2.06", "from_the_nearest_atom_with_the_most_spin_Å": 2.65, "neighbours": "1 Ti at 1.89 Å and 2 Hf at 2.12 to 2.21 Å", "spin_on_each_atom": {"HSE06": 0.042, "DD-PBE0": 0.045, "r²SCAN": 0.055, "PBEsol": 0.069}, "spin_in_its_sphere_in_HSE06": {"s": 0.001, "p": 0.038}, "isotropic_a_MHz": {"HSE06": -9.69, "DD-PBE0": -9.36, "r²SCAN": -12.1, "PBEsol": -6.65}, "core's_part_of_a_in_HSE06_MHz": 6.26, "axial_b_MHz": {"HSE06": -7.44, "DD-PBE0": -7.81, "r²SCAN": -9.33, "PBEsol": -10.8}, "principal_values_in_HSE06_MHz": [-24.6, -2.46, -2.04], "axis_of_b_in_HSE06": "-0.20 -0.17 0.96", "quadrupole_coupling_eQVzz/h_MHz": {"HSE06": 1.98, "DD-PBE0": 1.96, "r²SCAN": 1.92, "PBEsol": 1.78}, "η_in_HSE06": 0.95}, {"nucleus": "¹⁷⁷Hf", "count": 1, "place_Å": "2.68 1.65 0.78", "from_the_nearest_atom_with_the_most_spin_Å": 2.26, "neighbours": "7 O at 2.02 to 2.26 Å", "spin_on_each_atom": {"HSE06": -0.009, "DD-PBE0": -0.009, "r²SCAN": -0.011, "PBEsol": -0.009}, "spin_in_its_sphere_in_HSE06": {"p": -0.001, "d": -0.009}, "isotropic_a_MHz": {"HSE06": -16.8, "DD-PBE0": -16.4, "r²SCAN": -16.8, "PBEsol": -13.6}, "axial_b_MHz": {"HSE06": -0.86, "DD-PBE0": -0.83, "r²SCAN": -0.81, "PBEsol": -0.54}, "principal_values_in_HSE06_MHz": [-18.5, -16.2, -15.7], "axis_of_b_in_HSE06": "0.81 0.58 -0.07"}, {"nucleus": "¹⁷O", "count": 1, "place_Å": "1.46 -2.04 1.52", "from_the_nearest_atom_with_the_most_spin_Å": 2.68, "neighbours": "1 Al at 1.85 Å and 2 Hf at 2.03 to 2.13 Å", "spin_on_each_atom": {"HSE06": 0.028, "DD-PBE0": 0.031, "r²SCAN": 0.047, "PBEsol": 0.073}, "spin_in_its_sphere_in_HSE06": {"s": 0.001, "p": 0.026}, "isotropic_a_MHz": {"HSE06": -6.25, "DD-PBE0": -6.16, "r²SCAN": -9.36, "PBEsol": -6.27}, "core's_part_of_a_in_HSE06_MHz": 4.17, "axial_b_MHz": {"HSE06": -5.3, "DD-PBE0": -5.75, "r²SCAN": -8.19, "PBEsol": -11.6}, "principal_values_in_HSE06_MHz": [-16.8, -0.98, -0.91], "axis_of_b_in_HSE06": "0.05 0.82 -0.57", "quadrupole_coupling_eQVzz/h_MHz": {"HSE06": -1.12, "DD-PBE0": -1.08, "r²SCAN": -0.87, "PBEsol": -0.86}, "η_in_HSE06": 0.41}, {"nucleus": "¹⁷O", "count": 1, "place_Å": "1.46 3.06 1.53", "from_the_nearest_atom_with_the_most_spin_Å": 2.97, "neighbours": "3 Hf at 2.02 to 2.16 Å", "spin_on_each_atom": {"HSE06": 0.019, "DD-PBE0": 0.02, "r²SCAN": 0.026, "PBEsol": 0.035}, "spin_in_its_sphere_in_HSE06": {"s": 0.001, "p": 0.018}, "isotropic_a_MHz": {"HSE06": -3.06, "DD-PBE0": -2.92, "r²SCAN": -4.44, "PBEsol": -1.94}, "core's_part_of_a_in_HSE06_MHz": 2.88, "axial_b_MHz": {"HSE06": -3.58, "DD-PBE0": -3.76, "r²SCAN": -4.72, "PBEsol": -5.63}, "principal_values_in_HSE06_MHz": [-10.2, 0.66, 0.37], "axis_of_b_in_HSE06": "0.47 0.88 -0.02", "quadrupole_coupling_eQVzz/h_MHz": {"HSE06": -0.87, "DD-PBE0": -0.86, "r²SCAN": -0.89, "PBEsol": -0.83}, "η_in_HSE06": 0.5}, {"nucleus": "¹⁷⁷Hf", "count": 1, "place_Å": "2.25 -1.38 3.39", "from_the_nearest_atom_with_the_most_spin_Å": 3.65, "neighbours": "7 O at 2.04 to 2.26 Å", "spin_on_each_atom": {"HSE06": -0.001, "DD-PBE0": -0.001, "r²SCAN": -0.001, "PBEsol": -0.002}, "spin_in_its_sphere_in_HSE06": {"d": -0.001}, "isotropic_a_MHz": {"HSE06": -1.2, "DD-PBE0": -1.28, "r²SCAN": -2.06, "PBEsol": -2.9}, "axial_b_MHz": {"HSE06": -0.06, "DD-PBE0": -0.06, "r²SCAN": -0.05, "PBEsol": -0.04}, "principal_values_in_HSE06_MHz": [-1.32, -1.19, -1.09]}], "agreement_between_methods": {"about": "Each is against HSE06. The overlap is 1 − Σ|s − s′|/Σ(|s| + |s′|) over all atoms, and is 1 where their spins are the same. The counts and the mean are over the shells above that have a principal value of 5 MHz or more in HSE06, and the mean is of the changes' sizes, in the principal value whose axis lies nearest to that of HSE06's largest. DD-PBE0 has nearly HSE06's share of exact exchange in this host, so their agreement is little test.", "DD-PBE0": {"overlap_of_the_atoms'_spins": 0.99, "shells_with_the_same_sign_of_a": "6 of 6", "same_strongest_shell": true, "mean_change_in_the_largest_principal_value_percent": 2}, "r²SCAN": {"overlap_of_the_atoms'_spins": 0.92, "shells_with_the_same_sign_of_a": "6 of 6", "same_strongest_shell": true, "mean_change_in_the_largest_principal_value_percent": 21}, "PBEsol": {"overlap_of_the_atoms'_spins": 0.76, "shells_with_the_same_sign_of_a": "6 of 6", "same_strongest_shell": true, "mean_change_in_the_largest_principal_value_percent": 29}}, "host_crystal": {"space_group": "P2_1/c", "primitive_cell_Å": ["5.1136 0.0000 -0.0068", "0.0000 5.1816 0.0000", "-0.8647 0.0000 5.2237"], "supercell_matrix": [[-1, 2, -1], [1, 2, 1], [2, -1, -1]], "nearest_image_Å": 12.4}, "run_times": ["a rough start in PBEsol or PBEsol+U, an HSE06 relaxation, and the couplings in HSE06 and then in the three other methods, in VASP (144 atoms): 7,328 s on 16 vCPUs (AMD EPYC)."]}